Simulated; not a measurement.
{"formula": "Cs2PoBr2Cl4", "space_group": "I4/mmm", "property": "refractive index and optical absorption", "method": {"name": "r²SCAN with spin–orbit coupling, by independent particles, with the shift that would give HSE06's gap without the coupling, and without excitons, local fields or phonons", "program": "dft", "known_error": "In our tests it missed 15 measured gaps of compounds of Tl, Pb or Bi by 0.4 eV on average, mostly too low, and eight refractive indices were 4% too high."}, "notes": ["Each transition is smeared by 0.1 eV, which limits how well an onset is placed.", "The remaining notes are on the crystal's structure and ground state.", "Nearly all the compounds of Po from which the hull is built are copies of like elements' compounds, so a missing competing phase is likelier than usual.", "Without spin–orbit coupling, the gap in r²SCAN+rVV10 of a compound of Pb, Bi or Po can be far wider than the real one, as it is in PbTe and Bi₂Te₃.", "With spin–orbit coupling a gap in r²SCAN+rVV10 is usually too narrow, so it needn't be nearer the real one than the gap without."], "structure": {"cell": {"a": 7.568, "c": 10.514}, "sites": [["Cs", "4d", 0, 0.5, 0.25], ["Po", "2a", 0, 0, 0], ["Br", "4e", 0, 0, 0.2624], ["Cl", "8h", 0.244, 0.244, 0]], "relaxed_in": "r²SCAN+rVV10", "starting_structure": "a guess, made by putting other elements into another crystal's structure, with its cell estimated from like compounds, by learned potentials and a fit to DFT's volumes"}, "values": {"refractive_index_at_long_wavelengths": 2.04, "electronic_permittivity": 4.17, "refractive_index_at_589_nm": 2.21, "refractive_index_at_589_nm_by_polarisation": {"across c": 2.12, "along c": 2.38}, "birefringence_at_long_wavelengths": 0.152, "birefringence_at_589_nm": 0.259, "abbe_number": 5.8, "onset_of_direct_absorption_at_1_per_μm_eV": 2.96, "onset_above_band_gap_eV": 0.39, "onset_of_direct_absorption_at_10_per_μm_eV": 2.97, "direct_absorption_at_589_nm_per_μm": 0, "efficiency_of_an_ideal_solar_cell_0.5_μm_thick_by_direct_absorption_percent": 4.3}, "ground_state": {"method": "r²SCAN+rVV10", "program": "dft", "energy_above_hull_meV_per_atom": 3, "magnetic_order": "none"}, "notes_on_the_results": {"notes": ["Every transition is moved up by 0.47 eV, which without the coupling would make the least direct gap 3.90 eV, as in HSE06. The coupling narrows r²SCAN's least direct gap by 0.94 eV, to 2.50 eV, which the shift makes 2.96 eV. It narrows r²SCAN's band gap by 0.92 eV, and the same change turns the 3.50 eV in HSE06 into 2.58 eV.", "Up to 10 eV, the mean ε₂, smoothed by 0.1 eV, has 5 peaks, of which the lowest in energy and the most prominent are 6.1 at 3.1 eV, 4.8 at 5.0 eV, 2.7 at 6.7 eV and 3.8 at 9.1 eV.", "Sunlight (AM1.5G) offers 5.3 mA/cm² above the band gap of 2.58 eV, of which a film 500 nm thick on a mirror, with no reflection at its front, absorbs 2.1 by direct transitions. With only the radiative loss of a perfect absorber with that gap, a film's efficiency would be 4.3%. With so indirect a gap a real film also absorbs with a phonon's help, as silicon does, and could be far more efficient.", "Without the coupling, by the same functional and shift, absorption would reach 1 per μm at 3.90 eV, which is 0.40 eV above its band gap of 3.50 eV; the index at 589 nm would be 2.08; the Abbe number would be 14.3; a film's efficiency would be 0.1%."]}, "run_times": {"this_property": ["r²SCAN single point, 2 runs (9 atoms): 5 s (3×3×3 k-mesh) and 10 s (5×5×5 k-mesh) on 4 vCPUs (Intel Xeon).", "r²SCAN single point with band energies, 2 runs (9 atoms, 3×3×3 k-mesh): 8 s (bands at 39 k-points) and 11 s (bands at 19 k-points) on 4 vCPUs.", "HSE06 single point with band energies (9 atoms, 16 k-points, bands at 2 k-points): 17 s on 16 vCPUs (Intel Xeon).", "r²SCAN+SOC single point with band energies (9 atoms, 3×3×3 k-mesh, with a search for the band edges over many further k-points): 82 s on 16 vCPUs (Intel Xeon).", "r²SCAN+SOC single point with independent-particle optics (9 atoms, 75 k-points, 4,800-point k-mesh for the optics, 106 empty bands): 47 min on 16 vCPUs (Intel Xeon).", "r²SCAN single point with independent-particle optics (9 atoms, 75 k-points, 4,800-point k-mesh for the optics, 53 empty bands): 3.5 min on 16 vCPUs (Intel Xeon).", "r²SCAN single point with independent-particle optics (9 atoms, 75 k-points, 53 empty bands, k·p interpolation between the k-points): 2.4 min on 4 vCPUs (Intel Xeon).", "Together these used 14 vCPU-hours."]}}